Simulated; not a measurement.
{"formula": "BaV2(P2O7)2", "space_group": "P-1", "property": "refractive index and optical absorption", "method": {"name": "r²SCAN+U by independent particles, moved to HSE06's gap, without excitons, local fields, phonons or spin–orbit coupling", "program": "dft", "known_error": "We have no test on magnets, and in our tests on 54 other crystals with direct gaps over 1.2 eV, it missed the refractive index measured below the gap by 3% on average."}, "notes": ["The onsets share the error of HSE06's gap. In our tests on seven magnetic oxides of Ti or V, HSE06's gap was 0.9 to 2.2 eV wider than the measured one.", "Coordinates of k are in the reciprocal axes of the conventional cell.", "The remaining notes are on the crystal's structure and ground state.", "In our tests on oxides, the gap in r²SCAN with a U missed measured ones by 0.5 eV on average, and was about as often too wide as too narrow.", "r²SCAN+U can choose the wrong magnetic order, or give one to a crystal that really has none."], "caution": "Some of these results are doubtful; see the notes after them.", "values": {"refractive_index_at_long_wavelengths": 1.66, "electronic_permittivity": 2.74, "refractive_index_at_589_nm": 1.68, "refractive_index_at_589_nm_by_polarisation": {"at 31° from b": 1.65, "at 28° from c": 1.67, "at 24° from a": 1.7}, "birefringence_at_long_wavelengths": 0.039, "birefringence_at_589_nm": 0.045, "abbe_number": 43, "onset_of_direct_absorption_at_1_per_μm_eV": 3.31, "onset_above_band_gap_eV": 0.07, "onset_of_direct_absorption_at_10_per_μm_eV": 5.48, "direct_absorption_at_589_nm_per_μm": 0, "efficiency_of_an_ideal_solar_cell_0.5_μm_thick_by_direct_absorption_percent": 1.7}, "structure": {"cell": {"a": 6.157, "b": 6.31, "c": 7.911, "alpha": 96.44, "beta": 101.25, "gamma": 105.71}, "sites": [["Ba", "1a", 0, 0, 0], ["V", "2i", 0.3788, 0.6945, 0.2296], ["P", "2i", 0.1855, 0.47, 0.8096], ["P", "2i", 0.4791, 0.2467, 0.334], ["O", "2i", 0.0626, 0.6764, 0.2612], ["O", "2i", 0.2175, 0.6462, 0.9674], ["O", "2i", 0.2611, 0.6011, 0.6589], ["O", "2i", 0.3107, 0.3609, 0.2429], ["O", "2i", 0.3356, 0.3144, 0.8463], ["O", "2i", 0.4326, 0.0233, 0.2175], ["O", "2i", 0.4719, 0.2314, 0.5209]], "relaxed_in": "r²SCAN+U (U = 1 eV on V)", "starting_structure": "a calculated one from the Materials Project"}, "ground_state": {"method": "r²SCAN+U", "program": "dft", "energy_above_hull_meV_per_atom": 0, "magnetic_order": "ferromagnetic", "kind_of_order_is_decided_in_this_method": false}, "notes_on_the_results": {"notes": ["Every transition is moved up by 1.69 eV, which makes the least direct gap 3.29 eV, as in HSE06. The band gap in HSE06 is 3.24 eV, and without phonons nothing is absorbed between the two.", "The transition across r²SCAN+U's least direct gap, at the zone-boundary point k = (0.5, 0, −0.5), is weak: its Kane energy 2|p|²/m is 0.03 eV, as a mean over polarisations. That is summed over the 2 transitions within about 0.03 eV of the lowest. No transition at that point up to 3.0 eV higher has a mean Kane energy of 1 eV.", "Some polarisation reaches 1 per μm at 3.29 eV, and at 3.47 eV all of them do, a spread of 0.18 eV.", "Up to 10 eV, the mean ε₂, smoothed, has peaks of 0.23 at 3.6 eV, 0.68 at 5.8 eV and 1.8 at 9.0 eV.", "The shift exceeds the gap that it corrects, so the strength of the absorption near the edge is uncertain. Where that absorption is strong, the index is uncertain too, even at long wavelengths. In a magnet one shift for all transitions is crude, and those within an ion's own shell, which colour many such crystals, are missing.", "The remaining notes are on the crystal's structure and ground state.", "The magnetic order is undecided, since the lowest states are too close to rank with confidence.", "The gap depends on the order: in r²SCAN+U and on the same k-points, another state, with opposed spins and no net moment, has a gap that is 0.18 eV wider."]}, "run_times": {"this_property": ["HSE06 single point with band energies (21 atoms, 30 k-points, bands at 3 k-points, spin-polarised): 11 min on 16 vCPUs (AMD EPYC).", "r²SCAN+U single point with independent-particle optics, 2 runs (21 atoms, 144 k-points, spin-polarised): 68 s (1 k-point for the optics, 45 empty bands) and 15 min (77 empty bands) on 16 vCPUs (AMD EPYC).", "Together these used 7.4 vCPU-hours."]}}